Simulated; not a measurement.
{"formula": "C4H3N3", "space_group": "Pc", "property": "band gap", "method": {"name": "HSE06, without phonons or spin–orbit coupling, but for the values that name the coupling", "program": "dft", "known_error": "In our tests on crystals of molecules or rare-gas atoms, HSE06's gap was 2 to 4.6 eV narrower than our G₀W₀'s and 3.8 narrower than one measured band gap, though 0.3 above one edge of absorption."}, "notes": ["HSE06's band edges were sought on its k-mesh, at points where the ground state's bands lie at or near their edges, and where its own levels pointed to a narrower gap. So a place that symmetry doesn't fix is usually taken from those bands, and is only rough.", "Coordinates of k are in the reciprocal axes of the conventional cell."], "structure": {"cell": {"a": 5.607, "b": 3.606, "c": 10.168, "beta": 97.26}, "sites": [["C", "2a", 0, 0.0751, 0], ["C", "2a", 0.3305, 0.1528, 0.4378], ["C", "2a", 0.3392, 0.1623, 0.5739], ["C", "2a", 0.5269, 0.3008, 0.6656], ["H", "2a", 0.056, 0.0358, 0.794], ["H", "2a", 0.4568, 0.2422, 0.3726], ["H", "2a", 0.8247, 0.2023, 0.9911], ["N", "2a", 0.1142, 0.0023, 0.3933], ["N", "2a", 0.1302, 0.018, 0.6119], ["N", "2a", 0.6808, 0.4162, 0.7414]], "relaxed_in": "r²SCAN+rVV10", "starting_structure": "a measured one from the Crystallography Open Database"}, "values": {"band_gap_eV": 5.41, "gap_type": "indirect", "valence_top_at": "near k = (0.5, 0.22, 0)", "conduction_bottom_at": "Γ", "least_direct_gap_eV": 5.54, "least_direct_gap_at": "near k = (0.25, 0.02, −0.25)", "band_gap_with_spin_orbit_eV": 5.41}, "ground_state": {"method": "r²SCAN+rVV10", "program": "dft", "energy_above_hull_meV_per_atom": 247, "band_gap_eV": 4.54, "magnetic_order": "none"}, "notes_on_the_results": {"notes": ["Spin–orbit coupling doesn't change the gap in r²SCAN on this structure, and so is taken not to change HSE06's.", "The remaining notes are on the crystal's structure and ground state.", "Its volume ends 5% smaller than in the measured structure from which it began. The calculation leaves out thermal and zero-point expansion."]}, "run_times": {"this_property": ["HSE06 single point with band energies (20 atoms, 30 k-points, bands at 10 k-points): 11 s on 16 vCPUs (AMD EPYC).", "r²SCAN single point (20 atoms, 48 k-points): 9 s on 4 vCPUs (AMD EPYC).", "r²SCAN single point (20 atoms, 180 k-points): 8 s on 16 vCPUs (AMD EPYC).", "r²SCAN single point with band energies, 2 runs (20 atoms, 48 k-points): 8 s (bands at 51 k-points) and 9 s (bands at 83 k-points) on 16 vCPUs (AMD EPYC).", "r²SCAN+SOC single point with band energies (20 atoms, 48 k-points, with a search for the band edges over many further k-points): 25 s on 16 vCPUs (AMD EPYC).", "Together these used 17 vCPU-minutes.", "Of these, the runs added for a study of the band edges with spin–orbit coupling (methods run: r²SCAN, r²SCAN+SOC) used 14 vCPU-minutes.", "A calculation may also rest on runs that weren't added for it."]}}